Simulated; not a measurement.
{"formula": "MgHgSeS", "space_group": "R3m", "property": "infrared spectrum", "method": {"name": "r²SCAN+rVV10, from the harmonic vibrations at Γ and the Born charges, with the response to a field in r²SCAN", "program": "dft", "known_error": "In our tests of r²SCAN on 200 measured infrared and Raman lines of 41 crystals, half of the frequencies were within 1.6% and nine in ten within 7%, soft ones worst, but no intensity was compared with a measurement."}, "notes": ["By symmetry, the optical modes are 3A1 + 3E, seen in both Raman and infrared spectra.", "Only a few kinds of bond are examined in naming a mode's motion, so it may also stretch others.", "The lines are at their harmonic, transverse frequencies. Stability away from Γ wasn't calculated. Intensities are areas, averaged over directions and for a mole of the formula as it's written. A relative one has the largest as 100. Brackets give the direction of the field that is absorbed. Only the main shares of the kinetic energy are given.", "The values leave out spin–orbit coupling.", "The remaining notes are on the crystal's structure and ground state.", "Without spin–orbit coupling, a narrow gap in r²SCAN+rVV10 of a compound of Sb, Te, Hg or Tl can be too wide as well as too narrow."], "values": {"infrared_active_lines": 6, "strongest_line_cm-1": 318, "its_intensity_km_per_mol": 504, "total_intensity_km_per_mol": 1227, "highest_polar_longitudinal_frequency_cm-1": 348, "lines": [{"frequency_cm-1": 38, "symmetry": "E (⊥ c)", "relative_intensity": 3, "raman_active": true, "kinetic_energy": "S 45%, Mg 35%, Hg 20%"}, {"frequency_cm-1": 129, "symmetry": "A1 (∥ c)", "relative_intensity": 8, "raman_active": true, "kinetic_energy": "Se 53%, Hg 37%"}, {"frequency_cm-1": 146, "symmetry": "E (⊥ c)", "relative_intensity": 48, "raman_active": true, "kinetic_energy": "Se 76%, Hg 21%"}, {"frequency_cm-1": 251, "symmetry": "A1 (∥ c)", "relative_intensity": 29, "raman_active": true, "kinetic_energy": "S 88%", "motion": "stretches Hg–S"}, {"frequency_cm-1": 272, "symmetry": "A1 (∥ c)", "relative_intensity": 55, "raman_active": true, "kinetic_energy": "Mg 85%"}, {"frequency_cm-1": 318, "symmetry": "E (⊥ c)", "relative_intensity": 100, "raman_active": true, "kinetic_energy": "Mg 56%, S 44%", "motion": "stretches Mg–S"}]}, "structure": {"cell": {"a": 4.172, "c": 20.421}, "sites": [["Mg", "3a", 0, 0, 0], ["Hg", "3a", 0, 0, 0.4888], ["Se", "3a", 0, 0, 0.8739], ["S", "3a", 0, 0, 0.3639]], "relaxed_in": "r²SCAN+rVV10", "starting_structure": "a calculated one from the Alexandria database"}, "ground_state": {"method": "r²SCAN+rVV10", "program": "dft", "energy_above_hull_meV_per_atom": 99, "magnetic_order": "none"}, "notes_on_the_results": {"notes": ["The Born charges, as means over directions and each element's atoms, are 2.00 for Mg, 2.58 for Hg, −2.45 for Se and −2.13 for S."]}, "run_times": {"this_property": ["r²SCAN+rVV10 finite-difference Γ-point phonons with their ground state, 2 runs (4 atoms): 36 s (392 k-points) and 77 s (1,372 k-points) on 16 vCPUs (AMD EPYC).", "r²SCAN DFPT permittivity and Born charges with their ground state (4 atoms, 392 k-points, further k-points of its own for the field's response): 20 s on 16 vCPUs (AMD EPYC).", "Together these used 35 vCPU-minutes."]}}